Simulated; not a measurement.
{"formula": "MnO2", "space_group": "P4_2/mnm", "property": "surface energy and band edges", "of": {"face": "(1 1 0)", "termination": "O, with Mn2O2 at 1.21 Å beneath it as cut"}, "method": {"name": "r²SCAN+U (U = 1.7 eV on Mn) on a slab, with HSE06 for the band edges that are marked so", "program": "dft"}, "notes": ["Those differ slightly, which adds to the error of any difference between the runs, and can by itself fail a check.", "The cut breaks 11.2 Mn–O (1.89 Å) bonds per nm², for the two new faces together.", "With a U, the d or f electrons at a face may have several states, and no other was sought.", "The slab is bare and stoichiometric. A learned potential (PET-OMat) chose its cut and starting positions, from which r²SCAN+U relaxed it, with its middle held.", "The remaining notes are on the crystal's structure and ground state.", "In our tests on oxides, the gap in r²SCAN with a U missed measured ones by 0.5 eV on average, and was about as often too wide as too narrow.", "r²SCAN+U can choose the wrong magnetic order, or give one to a crystal that really has none."], "caution": "Some of these results are doubtful; see the notes after them.", "values": {"surface_energy_J_per_m2": null, "ionisation_energy_eV": null, "electron_affinity_eV": null}, "structure": {"cell": {"a": 4.387, "c": 2.88}, "sites": [["Mn", "2a", 0, 0, 0], ["O", "4f", 0.3052, 0.3052, 0]], "relaxed_in": "r²SCAN+U (U = 1.7 eV on Mn)", "starting_structure": "a measured one from the Crystallography Open Database", "slab": {"atoms": 36, "thickness_A": 18.6, "surface_cell": {"a": 2.88, "b": 6.2, "gamma": 90.0}}}, "ground_state": {"method": "r²SCAN+U", "program": "dft", "energy_above_hull_meV_per_atom": 0, "magnetic_order": "antiferromagnetic"}, "notes_on_the_results": {"notes": ["The slab, or the cell that it's set against, may not have kept the crystal's state of spins and orbitals, since the slab has under a quarter of that cell's gap. So its figures are unreliable, and none is given as a value."], "on_the_method": {"known_error": "None applies, since it gives no value."}}, "run_times": {"this_property": ["The learned potential PET-OMat, first guess at the structure, which DFT may not use (6 atoms): 10 s on 4 vCPUs (Intel Xeon).", "The learned potential PET-OMat, screening and relaxations of candidate slabs, 3 runs (at most 96 atoms): from 30 s (1 face) to 3.8 min (13 faces) on 16 vCPUs, summing to 6.8 min.", "r²SCAN+U relaxation in a fixed cell, with its SCF unconverged (24 atoms, 32 k-points, spin-polarised, cell with vacuum, 2 steps): 3.9 min on 16 vCPUs (AMD EPYC).", "r²SCAN+U relaxation in a fixed cell (24 atoms, 32 k-points, spin-polarised, cell with vacuum, 7 steps): 13 min on 16 vCPUs (AMD EPYC).", "r²SCAN+U relaxation in a fixed cell, 7 runs (spin-polarised, cell with vacuum): from 39 s (24 atoms, 78 k-points, 4 steps) to 7.5 min (108 atoms, 28 k-points, 7 steps) on 16 vCPUs (AMD EPYC), summing to 17 min.", "r²SCAN+U single point, 12 runs (spin-polarised): from 21 s (6 atoms, 3,876 k-points) to 6.2 min (108 atoms, 60 k-points, cell with vacuum) on 16 vCPUs (AMD EPYC), summing to 23 min.", "r²SCAN+U single point, 4 runs (spin-polarised): from 14 s (6 atoms, 540 k-points) to 43 s (24 atoms, 24 k-points, cell with vacuum) on 4 vCPUs (AMD EPYC), summing to 1.7 min.", "HSE06 single point with band energies (6 atoms, 175 k-points, bands at 4 k-points, spin-polarised): 10 s on 16 vCPUs (AMD EPYC).", "r²SCAN+U single point with band energies, 2 runs (6 atoms, bands at 1 k-point, spin-polarised): 7 s (175 k-points) and 10 s (490 k-points) on 4 vCPUs (AMD EPYC).", "r²SCAN+U single point with band energies (36 atoms, 70 k-points, bands at 51 k-points, spin-polarised, cell with vacuum): 2.2 min on 16 vCPUs (AMD EPYC).", "HSE06 single point, 2 runs (24 atoms, spin-polarised, cell with vacuum): 12 min (24 k-points) and 16 min (28 k-points) on 16 vCPUs (AMD EPYC).", "HSE06 single point (72 atoms, 12 k-points, spin-polarised, cell with vacuum): 3.4 h on 32 vCPUs (AMD EPYC).", "Together these used 135 vCPU-hours.", "These runs were for 4 cuts of its faces together."]}}